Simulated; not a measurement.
{"material": "amorphous SiO₂/largely crystalline HfO₂ with an oxide layer of 50% Po and 50% Zr", "family": "dipole layers between amorphous silica and largely crystalline hafnia", "design": {"dopant": "Zr", "codopant": "Po", "share": 50}, "added_cations_1e14_per_cm2": {"Po": 3.63, "Zr": 3.63}, "method": "Learned potentials made this structure. NEP89 quenched the two films, and PET-MAD relaxed them, and then, with every mass set to 25 u, melted the middle of the stack at 5000 K, held it at 3200 K for 4.5 ps, cooled it to 1400 K in 9 ps and then to 100 K, and relaxed it. r²SCAN at 500 eV (PAW, Γ point, dipole correction) then relaxed it for up to 12 steps, towards 0.12 eV/Å. Atoms tagged 0 stayed where the potentials put them, and those tagged 2 moved as one body. The undoped stacks' and crystalline oxides' values were calculated beforehand in the DFT code, with the same PAW files. A threshold shift is the vacuum step of a blank, which is the same stack with a layer of HfO₂, less this stack's.", "check_against_measurements": "This method missed its check: for six elements, differences between mean shifts were 0.32 V off, where 0.25 was allowed and predicting no change gives 0.44. That supports a large change's direction, and not its size. The other quantities are unchecked. No measured shift was compared for Po. No measured shift was compared for Zr.", "limits": "There is no silicon channel, gate metal or fixed charge, and the layer was put at the interface by hand. The potentials have no explicit long-range electrostatics. PET-MAD's energies favour large dipoles more than r²SCAN's do, so it probably exaggerates differences between layers. The slab's free faces can set its gap. The melt's height is fixed by an assumed volume for each oxide, which the added thickness mostly repeats.", "note": "This is one small glass. Its step scatters from glass to glass by 0.6 to 1.2 V, depending on the layer, so only the mean of many is a prediction. A state's shares are as the DFT code divides it among the atoms, and another division would give other shares.", "zero_of_the_shifts": "The blank only adds HfO₂ to HfO₂, which should shift nothing, yet its vacuum step lies 0.26 ± 0.05 V from that of the stack with no layer, for an unknown cause. So the zero of these shifts is unsure by about that much, and those from the blank were mostly more negative than the measured ones.", "threshold_shift_of_all_cells_V": {"mean": -0.656, "standard_error": 0.065, "cells": 125, "mean_from_the_stack_with_no_layer": -0.385}, "r2SCAN": {"vacuum_step_hafnia_less_silica_eV": 0.066, "slab_gap_eV": 3.04, "highest_filled_state_shares": {"Si": 0.0, "O": 0.96, "Hf": 0.04, "Zr": 0.0, "Po": 0.0}, "lowest_empty_state_shares": {"Si": 0.01, "O": 0.46, "Hf": 0.0, "Zr": 0.07, "Po": 0.46}, "threshold_shift_V": -2.158, "largest_force_left_eV_per_angstrom": 1.195, "dopants": {"Po": {"effective_coordination_number": 3.9, "oxygen_bond_angstrom": 2.111, "share_of_its_oxygens_on_Si": 0.07, "share_of_its_oxygens_on_Hf": 0.6}, "Zr": {"effective_coordination_number": 5.2, "oxygen_bond_angstrom": 2.087, "share_of_its_oxygens_on_Si": 0.17, "share_of_its_oxygens_on_Hf": 0.56}}, "Si_O_Si_bridges": 46, "oxygens_on_one_Si": 4, "O_O_bonds": 0}, "structure_from_the_learned_potentials": {"cell_angstrom": [10.5, 10.5, 30.0], "elements": "Si O Si Si Si O O O O Si O O Si O O O O O Si O O Si O O Si Si O Si O Si O O O O Si O O Si O Si O O O Si Si O Si Si Si O Si O O O Si O O O O O O O O Si O O O O O Si O O O Hf Hf Hf Hf Hf Hf O Hf O Hf O O O O O Hf Hf O O O O Hf O O O Hf O O O O O Hf O O O O Hf Hf Hf Hf O O O O O O O O Hf O Hf O O O Hf O O O O Hf O O O O Hf O Hf O O Hf O O Zr O Zr O O O O O O O O Po Po Po O Po Zr O O O O O Zr", "tags": "111101100011101111100011001001100010010001111001001111000110010000110111121221211111212122211222211112121211212212112211112112211122112222221222111111111111111111111111", "positions_angstrom": [[8.504, 8.7, 12.315], [9.091, 10.228, 12.342], [4.813, 8.781, 10.54], [2.456, 7.559, 9.734], [8.864, 7.868, 6.65], [10.111, 2.169, 12.083], [1.797, 6.731, 10.957], [5.533, 2.681, 6.987], [7.373, 4.471, 6.347], [2.384, 2.802, 9.203], [5.921, 6.178, 13.013], [9.246, 4.118, 10.616], [5.064, 5.118, 12.12], [10.433, 10.126, 8.878], [8.885, 9.41, 16.832], [8.74, 1.176, 10.093], [8.338, 8.314, 10.751], [3.205, 1.635, 9.988], [7.521, 7.552, 9.579], [9.747, 3.645, 5.698], [7.304, 3.575, 8.791], [9.928, 2.061, 6.079], [5.187, 10.323, 10.775], [9.627, 7.768, 13.008], [4.35, 5.27, 9.107], [6.373, 3.944, 7.498], [3.235, 8.937, 10.093], [0.784, 9.171, 7.866], [3.167, 4.187, 8.988], [1.958, 5.762, 12.267], [0.933, 4.504, 12.133], [6.188, 0.344, 5.969], [8.029, 0.079, 7.814], [1.421, 7.861, 8.552], [0.094, 3.477, 11.223], [2.064, 2.247, 7.74], [4.922, 0.519, 8.321], [5.927, 2.206, 12.129], [10.311, 8.581, 6.729], [8.949, 4.845, 6.48], [3.718, 6.763, 9.187], [1.5, 6.619, 13.549], [7.084, 8.561, 13.095], [8.445, 4.625, 9.32], [4.714, 1.05, 9.844], [1.906, 10.106, 7.183], [2.13, 1.106, 6.606], [8.844, 1.195, 11.706], [5.07, 1.144, 6.821], [5.334, 5.141, 7.839], [5.649, 7.779, 13.25], [4.701, 8.067, 11.961], [5.604, 2.208, 10.528], [7.683, 5.963, 9.809], [7.746, 10.481, 6.208], [3.649, 1.097, 6.023], [9.071, 6.394, 5.975], [5.149, 5.168, 10.506], [5.898, 3.787, 12.488], [9.815, 1.931, 7.708], [0.899, 1.515, 5.608], [5.003, 1.459, 13.215], [9.45, 4.824, 8.037], [9.256, 0.728, 8.646], [8.181, 7.773, 8.135], [7.981, 8.925, 5.768], [3.468, 5.197, 12.466], [7.49, 1.789, 12.323], [8.751, 1.072, 5.491], [0.327, 7.638, 14.092], [5.982, 8.086, 9.635], [1.02, 3.007, 10.005], [2.082, 8.987, 20.529], [7.24, 9.098, 24.08], [5.528, 7.475, 19.129], [8.99, 6.514, 22.981], [5.488, 1.262, 22.978], [3.716, 4.927, 20.429], [5.488, 6.511, 22.982], [5.489, 8.968, 20.604], [7.316, 4.942, 20.388], [7.13, 0.945, 18.823], [8.98, 2.299, 19.239], [7.359, 4.653, 16.481], [1.987, 10.392, 24.449], [9.095, 3.743, 20.647], [0.243, 5.105, 22.502], [1.935, 6.317, 20.787], [0.24, 9.1, 24.081], [1.988, 6.512, 22.985], [0.236, 10.354, 22.497], [8.908, 1.822, 17.144], [2.966, 4.837, 16.049], [3.737, 10.349, 22.494], [0.24, 3.848, 24.082], [7.24, 2.375, 22.691], [1.987, 2.698, 24.506], [5.478, 6.274, 20.88], [7.518, 0.298, 16.934], [5.337, 7.279, 17.05], [9.101, 6.214, 20.786], [8.99, 7.949, 24.508], [7.136, 6.275, 18.917], [5.488, 10.39, 24.451], [7.174, 10.106, 20.395], [0.24, 7.63, 22.69], [7.074, 1.593, 15.266], [5.435, 3.778, 20.684], [8.987, 10.391, 24.455], [3.765, 10.136, 20.376], [8.99, 1.262, 22.98], [3.74, 9.098, 24.079], [0.309, 10.076, 20.346], [1.989, 7.952, 24.509], [5.551, 1.009, 20.863], [3.8, 6.28, 18.941], [7.241, 10.348, 22.495], [3.738, 7.624, 22.693], [3.829, 8.888, 18.61], [8.936, 9.02, 20.188], [0.794, 6.001, 18.426], [5.453, 2.353, 19.263], [0.239, 2.382, 22.688], [2.011, 2.248, 19.144], [0.411, 8.693, 18.735], [7.24, 7.625, 22.692], [8.986, 5.14, 24.452], [2.137, 7.582, 19.005], [8.916, 0.963, 20.834], [5.292, 3.667, 14.954], [5.489, 2.698, 24.505], [3.735, 5.097, 22.499], [0.236, 4.967, 20.271], [3.785, 3.665, 18.764], [7.237, 5.099, 22.497], [3.738, 2.375, 22.691], [5.487, 5.14, 24.455], [3.738, 3.847, 24.082], [8.991, 2.699, 24.508], [1.986, 1.264, 22.977], [1.987, 0.977, 20.869], [5.489, 7.949, 24.505], [7.239, 3.846, 24.08], [1.989, 5.141, 24.461], [4.8, 8.152, 14.525], [1.221, 5.809, 16.444], [3.241, 0.19, 15.177], [4.965, 1.442, 15.321], [0.48, 1.334, 14.796], [1.049, 9.076, 14.302], [3.758, 1.104, 19.04], [0.133, 3.448, 18.626], [2.046, 2.18, 17.131], [1.952, 3.768, 20.523], [5.186, 2.456, 17.118], [0.281, 0.992, 18.97], [1.81, 0.338, 13.773], [8.927, 7.962, 18.335], [7.404, 3.683, 14.833], [5.588, 10.293, 16.35], [4.773, 4.585, 16.903], [0.261, 2.476, 16.515], [10.392, 7.041, 15.497], [2.404, 7.565, 16.831], [7.013, 8.95, 18.544], [0.134, 4.25, 15.749], [7.238, 3.419, 18.991], [4.144, 8.601, 16.405]]}, "structure_after_r2SCAN": {"cell_angstrom": [10.5, 10.5, 30.0], "elements": "Si O Si Si Si O O O O Si O O Si O O O O O Si O O Si O O Si Si O Si O Si O O O O Si O O Si O Si O O O Si Si O Si Si Si O Si O O O Si O O O O O O O O Si O O O O O Si O O O Hf Hf Hf Hf Hf Hf O Hf O Hf O O O O O Hf Hf O O O O Hf O O O Hf O O O O O Hf O O O O Hf Hf Hf Hf O O O O O O O O Hf O Hf O O O Hf O O O O Hf O O O O Hf O Hf O O Hf O O Zr O Zr O O O O O O O O Po Po Po O Po Zr O O O O O Zr", "tags": "111101100011101111100011001001100010010001111001001111000110010000110111121221211111212122211222211112121211212212112211112112211122112222221222111111111111111111111111", "positions_angstrom": [[8.757, 8.687, 12.303], [9.18, 10.249, 12.264], [4.864, 8.784, 10.569], [2.469, 7.573, 9.737], [8.864, 7.868, 6.65], [10.08, 2.247, 12.125], [1.821, 6.75, 10.96], [5.533, 2.681, 6.987], [7.373, 4.471, 6.347], [2.384, 2.802, 9.203], [5.998, 6.182, 12.945], [9.286, 4.155, 10.61], [5.101, 5.123, 12.1], [10.433, 10.126, 8.878], [9.901, 10.059, 16.533], [8.774, 1.219, 10.082], [8.641, 8.183, 10.745], [3.196, 1.623, 9.975], [7.642, 7.549, 9.631], [9.747, 3.645, 5.698], [7.304, 3.575, 8.791], [9.928, 2.061, 6.079], [5.182, 10.342, 10.8], [9.854, 7.91, 13.209], [4.35, 5.27, 9.107], [6.373, 3.944, 7.498], [3.293, 8.929, 10.088], [0.784, 9.171, 7.866], [3.167, 4.187, 8.988], [2.009, 5.807, 12.292], [0.918, 4.599, 12.166], [6.188, 0.344, 5.969], [8.029, 0.079, 7.814], [1.421, 7.861, 8.552], [0.12, 3.52, 11.267], [2.064, 2.247, 7.74], [4.922, 0.519, 8.321], [5.933, 2.216, 12.188], [10.311, 8.581, 6.729], [8.949, 4.845, 6.48], [3.718, 6.763, 9.187], [1.722, 6.749, 13.557], [7.278, 8.496, 12.921], [8.454, 4.619, 9.326], [4.711, 1.054, 9.853], [1.906, 10.106, 7.183], [2.13, 1.106, 6.606], [8.877, 1.22, 11.702], [5.07, 1.144, 6.821], [5.334, 5.141, 7.839], [5.84, 7.788, 13.17], [4.747, 8.109, 12.005], [5.554, 2.212, 10.581], [7.683, 5.95, 9.804], [7.746, 10.481, 6.208], [3.649, 1.097, 6.023], [9.071, 6.394, 5.975], [5.166, 5.179, 10.486], [5.953, 3.808, 12.442], [9.815, 1.931, 7.708], [0.899, 1.515, 5.608], [5.055, 1.598, 13.403], [9.45, 4.824, 8.037], [9.256, 0.728, 8.646], [8.181, 7.773, 8.135], [7.981, 8.925, 5.768], [3.503, 5.175, 12.438], [7.479, 1.746, 12.279], [8.751, 1.072, 5.491], [0.75, 7.996, 14.092], [6.122, 8.133, 9.757], [1.053, 3.034, 10.052], [3.287, 9.495, 20.384], [8.523, 9.6, 23.9], [6.78, 7.959, 18.989], [10.273, 7.016, 22.801], [6.77, 1.764, 22.799], [4.958, 5.378, 20.292], [6.77, 7.013, 22.802], [6.735, 9.46, 20.445], [8.623, 5.463, 20.201], [8.46, 1.452, 18.665], [10.273, 2.782, 18.943], [8.15, 5.219, 15.895], [3.269, 10.895, 24.27], [10.415, 4.2, 20.378], [1.526, 5.607, 22.322], [3.21, 6.794, 20.622], [1.522, 9.602, 23.901], [3.27, 7.014, 22.806], [1.518, 10.856, 22.317], [10.113, 2.327, 16.792], [4.077, 5.643, 16.078], [5.019, 10.852, 22.315], [1.522, 4.35, 23.903], [8.522, 2.877, 22.511], [3.269, 3.201, 24.326], [6.736, 6.793, 20.681], [8.514, 0.933, 16.701], [6.415, 7.556, 16.851], [10.356, 6.684, 20.633], [10.273, 8.451, 24.328], [8.39, 6.775, 18.699], [6.77, 10.892, 24.272], [8.426, 10.59, 20.224], [1.522, 8.133, 22.511], [7.729, 1.991, 15.027], [6.723, 4.317, 20.514], [10.269, 10.893, 24.276], [5.005, 10.614, 20.231], [10.272, 1.765, 22.801], [5.022, 9.6, 23.899], [1.524, 10.622, 20.13], [3.271, 8.454, 24.33], [6.828, 1.498, 20.682], [5.02, 6.684, 18.74], [8.523, 10.85, 22.315], [5.02, 8.126, 22.514], [5.028, 9.276, 18.501], [10.157, 9.53, 19.917], [1.877, 6.508, 18.34], [6.768, 2.864, 19.126], [1.521, 2.884, 22.508], [3.328, 2.737, 18.903], [1.625, 9.22, 18.532], [8.522, 8.127, 22.512], [10.268, 5.642, 24.273], [3.284, 8.06, 18.918], [10.25, 1.47, 20.595], [5.838, 3.998, 14.961], [6.771, 3.2, 24.325], [5.018, 5.6, 22.319], [1.493, 5.43, 20.142], [5.012, 4.093, 18.649], [8.519, 5.601, 22.317], [5.02, 2.877, 22.512], [6.769, 5.642, 24.275], [5.02, 4.349, 23.903], [10.273, 3.201, 24.328], [3.268, 1.766, 22.797], [3.234, 1.501, 20.633], [6.772, 8.452, 24.326], [8.522, 4.348, 23.901], [3.271, 5.644, 24.282], [5.17, 8.283, 14.492], [2.212, 6.314, 16.355], [3.997, 0.177, 15.46], [5.419, 1.943, 15.795], [1.872, 1.767, 14.438], [1.439, 9.41, 13.739], [5.048, 1.53, 18.845], [1.506, 3.864, 18.312], [3.574, 2.575, 16.734], [3.19, 4.224, 20.344], [6.604, 2.849, 17.145], [1.591, 1.457, 18.636], [2.984, 0.316, 13.725], [10.116, 8.575, 17.979], [7.837, 3.967, 14.445], [6.476, 10.743, 16.337], [5.905, 5.44, 16.86], [1.611, 2.805, 16.247], [11.195, 7.611, 15.657], [3.39, 8.079, 16.788], [8.155, 9.442, 18.343], [1.491, 4.602, 15.582], [8.542, 3.947, 18.803], [5.115, 9.029, 16.349]]}, "run_times": ["melt and quench of 2 cells with the learned potential PET-MAD, 64 runs (168 atoms): 2,238 to 5,325 s each on 4 vCPUs (AMD EPYC, Intel Xeon).", "r²SCAN relaxation, 127 runs (168 atoms): 553 to 5,381 s each on 16 vCPUs (AMD EPYC, Intel Xeon).", "HSE06 single point, 4 runs (168 atoms): 785 to 1,457 s each on 16 vCPUs (AMD EPYC, Intel Xeon)."]}